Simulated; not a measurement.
{"formula": "Hf2ZnC", "space_group": "R-3m", "property": "Bader charges", "method": {"name": "r²SCAN, with Bader's analysis of the density", "program": "our DFT code", "known_error": "In our tests on over 100 crystals, our DFT code's and VASP's mean charges of an element differed by 0.01 e in the median, and by about 0.3 e at most, in perchlorates, where our DFT code's match a calculation with all the electrons."}, "notes": ["A Bader charge is not an oxidation state: in a salt it's usually smaller, and in an alloy it also counts how the atoms share the space.", "Our own script averages the atoms' charges, and gives any maximum of the density on a bond between two like atoms of a non-metal or metalloid to those atoms.", "Electrons between the atoms, as in an electride, count as an atom's unless the density has a maximum there.", "The values leave out spin–orbit coupling."], "values": {"mean_charges_e": {"Hf": 1.63, "Zn": -1.04, "C": -2.23}, "mean_basin_volumes_Å3": {"Hf": 13.9, "Zn": 22.4, "C": 13.7}}, "structure": {"cell": {"a": 3.261, "c": 20.846}, "sites": [["Hf", "6c", 0, 0, 0.2274], ["Zn", "3a", 0, 0, 0], ["C", "3b", 0, 0, 0.5]], "relaxed_in": "r²SCAN", "starting_structure": "a calculated one from the Alexandria database"}, "ground_state": {"method": "r²SCAN", "program": "our DFT code", "energy_above_hull_meV_per_atom": 57, "magnetic_order": "none"}, "notes_on_the_results": {"notes": ["The remaining notes are on the crystal's structure and ground state.", "Another structure of this formula, one from Alexandria in space group Cmcm, lies 41 meV per atom below the crystal."]}, "run_times": {"this_property": ["Our DFT code, r²SCAN single point with Bader charges (4 atoms, 3,200 k-points): 31 s on 4 vCPUs (Intel Xeon)."]}}